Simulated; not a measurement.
{"formula": "CsK2Tl3F6", "space_group": "C2/m", "property": "relaxed structure and formation energy", "method": {"name": "r²SCAN", "program": "our DFT code", "known_error": "On oxides and halides in our tests, it missed measured formation enthalpies by 0.07 eV per atom and volumes by 1% on average. Its competing phases and elements may have used any of our builds. Put on one zero, their energies agreed within 0.13 meV per atom in nine of ten, but about one magnetic run in fifty ended in another state."}, "notes": ["A learned potential took the relaxation's first steps, and DFT finished it. No distortion of lower symmetry was looked for, except any that an order of spins or orbitals brings, so the crystal may be unstable against one.", "The values with spin–orbit coupling rest on a further run, with no atom moved. All the others leave it out. In our tests on six compounds, our DFT code and VASP differed by 0.01 eV per atom on average in the coupling's effect on the formation energy.", "The hull is built from a list of measured and predicted phases of these elements, in the same method. Most of those were relaxed by a learned potential and then loosely by DFT, which in a few left the potential's cell as it was.", "Without spin–orbit coupling, which lowers free atoms of Tl, Pb, Bi and Po, the cohesive energy is too high.", "A label such as Tl1 counts that element's sites, in the structure's order.", "The formation energy is relative to bcc Cs, bcc K, hcp Tl and F₂ molecules.", "Our list of phases has no other structure of this formula, so none was compared.", "Without spin–orbit coupling, the gap in r²SCAN of a halide of Tl or Pb is typically about 10% too narrow.", "With spin–orbit coupling a gap in r²SCAN is usually too narrow, so it needn't be nearer the real one than the gap without."], "structure": {"cell": {"a": 17.454, "b": 3.888, "c": 7.932, "beta": 102.95}, "sites": [["Cs", "2a", 0, 0, 0], ["K", "4i", 0.3298, 0, 0.652], ["Tl", "2c", 0, 0, 0.5], ["Tl", "4i", 0.3284, 0, 0.174], ["F", "4i", 0.1752, 0, 0.5937], ["F", "4i", 0.1844, 0, 0.1253], ["F", "4i", 0.4807, 0, 0.7235]], "relaxed_in": "r²SCAN", "before_relaxation": {"source": "a calculated one from the Alexandria database", "space_group": "C2/m", "cell": {"a": 17.73, "b": 3.972, "c": 8.094, "beta": 102.95}, "sites": [["Cs", "2a", 0, 0, 0], ["K", "4i", 0.3311, 0, 0.6545], ["Tl", "2c", 0, 0, 0.5], ["Tl", "4i", 0.3263, 0, 0.1759], ["F", "4i", 0.1751, 0, 0.5917], ["F", "4i", 0.1808, 0, 0.1216], ["F", "4i", 0.4835, 0, 0.7254]]}}, "values": {"formation_energy_eV_per_atom": -2.361, "energy_above_hull_meV_per_atom": 34, "cohesive_energy_eV_per_atom": 3.52, "band_gap_eV": 3.62, "gap_is_direct": true, "least_direct_gap_eV": 3.62, "density_g_per_cm3": 5.94, "volume_Å3_per_atom": 21.86, "magnetic_order": "none", "formation_energy_with_spin_orbit_eV_per_atom": -2.316, "band_gap_with_spin_orbit_eV": 3.43, "least_direct_gap_with_spin_orbit_eV": 3.43, "dimensions_of_bonding": 3, "is_polar": false, "nearest_neighbours_Å": {"Tl–F": 2.46, "K–F": 2.57, "Cs–F": 2.89}, "neighbours": {"Cs": "6 F (4 at 2.89 and 2 at 3.15 Å) [CsF₆ octahedron, angles 80 to 100°]", "K": "6 F at 2.57 to 2.74 Å [KF₆ octahedron, angles 83 to 96°]", "Tl1": "6 F (4 at 2.70 and 2 at 2.98 Å)", "Tl2": "3 F (1 at 2.46 and 2 at 2.69 Å) [TlF₃ trigonal pyramid; 2 more F at 3.04 Å]", "F1": "3 K (1 at 2.63 and 2 at 2.74 Å) and 3 Tl (2 at 2.69 and 1 at 2.98 Å)", "F2": "1 Tl at 2.46 Å, 2 K at 2.68 Å and 1 Cs at 3.15 Å", "F3": "1 K at 2.57 Å, 2 Tl at 2.70 Å and 2 Cs at 2.89 Å"}, "shortest_distances_of_other_pairs_Å": {"K–Tl": 3.79, "K–K": 3.79, "Cs–Cs": 3.89, "Tl–Tl": 3.89, "Cs–Tl": 3.97}, "lowest_mixture_of_other_formulas": [{"formula": "TlF", "space_group": "Pbcm", "share_of_atoms": 0.444, "formation_energy_eV_per_atom": -1.882, "structure_is_from": "the Materials Project"}, {"formula": "KF", "space_group": "Fm-3m", "share_of_atoms": 0.333, "formation_energy_eV_per_atom": -2.929, "structure_is_from": "the Materials Project"}, {"formula": "Cs3TlF4", "space_group": "R3m", "share_of_atoms": 0.222, "formation_energy_eV_per_atom": -2.619, "structure_is_by_analogy": true}], "energy_above_that_mixture_meV_per_atom": 34}, "notes_on_the_results": {"notes": ["Through its 6 F, Tl1 shares edges with 2 Tl, and corners with 4 Tl (Tl–F–Tl 89°). Through its 3 F, Tl2 shares corners with 4 Tl (Tl–F–Tl 89 to 93°). That count leaves out Cs and K.", "No moments survive from a start with parallel spins.", "The band gap is direct, at the zone-boundary point k = (0.5, 0.5, −0.5). Here k is in the reciprocal axes of the conventional cell."]}, "run_times": {"relaxation_and_ground_state": ["The learned potential PET-MAD, first guess at the structure, which DFT may not use (12 atoms): 13 s on 4 vCPUs (AMD EPYC).", "Our DFT code, r²SCAN single point, 3 runs (12 atoms): from 14 s (24 k-points) to 26 s (160 k-points) on 4 vCPUs (Intel Xeon), summing to 59 s.", "Our DFT code, r²SCAN relaxation (12 atoms, 36 k-points, 5 steps): 23 s on 4 vCPUs (Intel Xeon).", "Our DFT code, r²SCAN single point with band energies (12 atoms, 36 k-points, bands at 90 k-points): 8 s on 16 vCPUs (Intel Xeon).", "Our DFT code, r²SCAN single point with band energies, 2 runs (12 atoms, 36 k-points): 14 s (bands at 15 k-points) and 28 s (bands at 38 k-points) on 4 vCPUs (Intel Xeon).", "Our DFT code, r²SCAN+SOC single point with band energies, 2 runs (12 atoms, 24 k-points): 11 s (bands at 12 k-points) and 12 s (with a search for the band edges over many further k-points) on 16 vCPUs (Intel Xeon).", "Together these used 17 vCPU-minutes."]}}